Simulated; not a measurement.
{"formula": "NbO2", "space_group": "I4_1/a", "property": "sound speeds, the Debye temperature, and rough estimates of the thermal conductivity", "method": {"name": "Christoffel's equation for sound, starting from the crystal as relaxed in optB88-vdW", "program": "VASP 6.6.1", "in_general": "The elastic constants, from strained cells in the ground state's own method, give the speeds and the Debye temperature. Cahill's model gives the conductivity of a glass, and Slack's formula a rough one for the crystal, with no scattering calculated and the anharmonicity guessed from Poisson's ratio. In our test on 51 measured crystals, with r²SCAN's elastic constants, Slack's was typically off by a factor of 2.6, either way. The ground state's own program gives the stresses. Our own scripts fit the elastic constants to them, and apply the published formulas."}, "values": {"longitudinal_sound_speed_of_a_polycrystal_in_km/s": null, "shear_sound_speed_of_a_polycrystal_in_km/s": null, "Debye_mean_of_the_sound_speeds_in_km/s": null, "highest_sound_speed_in_any_direction_in_km/s": null, "lowest_sound_speed_in_any_direction_in_km/s": null, "acoustic_impedance_of_a_polycrystal_in_MRayl": null, "Debye_temperature_from_the_elastic_constants_in_K": null, "least_lattice_thermal_conductivity_at_300_K_by_Cahill's_model_in_W/(m_K)": null, "lattice_thermal_conductivity_at_300_K_by_Slack's_formula_in_W/(m_K)": null}, "structure": {"origin_choice": 2, "cell": {"a": 13.753, "c": 6.043}, "sites": [["Nb", "16f", 0.1138, 0.1239, 0.4743], ["Nb", "16f", 0.1251, 0.3837, 0.2215], ["O", "16f", 0.013, 0.3739, -0.013], ["O", "16f", 0.0266, 0.376, 0.5048], ["O", "16f", 0.1249, 0.0238, 0.7481], ["O", "16f", 0.1253, 0.0129, 0.2575]], "relaxed_in": "optB88-vdW", "starting_structure": "a measured one from the Crystallography Open Database"}, "notes_on_the_results": {"notes": ["Sound, from the elastic constants by VASP's optB88-vdW: not settled, since a strained cell's calculation failed."]}, "run_times": {"this_calculation": ["The learned potential PET-OMat, finite-difference Hessian to precondition DFT's relaxation, 4 runs (48 atoms): 25 to 35 s each on 4 vCPUs (AMD EPYC), summing to 2.0 min.", "VASP, optB88-vdW relaxation in a fixed cell for the elastic constants, 2 runs (48 atoms, 8×8×8 k-mesh): 6.2 h (6 steps) and 7.6 h (8 steps) on 32 vCPUs.", "VASP, optB88-vdW relaxation in a fixed cell for the elastic constants, unfinished (48 atoms, 8×8×8 k-mesh): 10 h on 32 vCPUs (AMD EPYC).", "Together these used 762 vCPU-hours."]}}